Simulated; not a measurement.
{"formula": "BaH2", "space_group": "Pnma", "property": "relaxed structure and ground state", "method": {"name": "PBEsol", "program": "VASP 6.6.1", "in_general": "The crystal is relaxed with density functional theory in VASP, a plane-wave PAW code, using PBEsol, a GGA functional, with spin. DFT starts from a learned potential's guess (PET-MAD or PET-OMat) where that lies near the starting structure, and from the starting structure too where the guess goes far. A few collinear magnetic orders are tried wherever a moment survives, and the relaxation keeps the starting symmetry unless such an order lowers it. All this is at 0 K, for perfectly ordered crystals, without zero-point energy, spin–orbit coupling, a Hubbard U or long-range dispersion forces. VASP gives the energies, forces and stresses, and our own optimiser moves the atoms and the cell, with the stress corrected for the finite cutoff."}, "structure": {"cell": {"a": 6.653, "b": 4.107, "c": 7.712}, "sites": [["Ba", "4c", 0.2395, 0.25, 0.1117], ["H", "4c", 0.3524, 0.25, 0.4282], ["H", "4c", 0.4726, 0.25, 0.8132]], "relaxed_in": "PBEsol", "starting_structure": "a measured one from the Crystallography Open Database", "before_relaxation": {"space_group": "Pnma", "cell": {"a": 6.792, "b": 4.168, "c": 7.858}, "sites": [["Ba", "4c", 0.2397, 0.25, 0.1114], ["H", "4c", 0.354, 0.25, 0.4135], ["H", "4c", 0.457, 0.25, 0.826]]}}, "values": {"volume_Å3_per_atom": 17.56, "density_g_per_cm3": 4.39, "formation_energy_eV_per_atom": -0.558, "band_gap_eV": 2.51, "least_direct_gap_eV": 3.14, "magnetic_order": "none"}, "measured": ["Measured at an unlisted temperature: a = 6.792 Å, b = 4.168 Å and c = 7.858 Å (Zeitschrift für Kristallographie 209, 458, 1994; COD 8103886). The relaxed volume is 5.3% smaller. In the measured cell, the relaxed fractional coordinates put every atom but H within 0.01 Å of its measured place, and every H within 0.15 Å. A measured place of H is often rough, above all where it was found with X-rays, which hardly see H and put it too near the atom that it is bonded to."], "notes_on_the_results": {"notes": ["Relaxed BaH₂: space group Pnma, 12 atoms in the primitive cell, 17.56 Å³ per atom, 4.39 g/cm³", "Neighbours: Ba has 9 H at 2.55 to 2.94 Å. H1 has 4 Ba (1 at 2.55, 2 at 2.57 and 1 at 2.59 Å). H2 has 5 Ba (1 at 2.78, 2 at 2.87 and 2 at 2.94 Å). The shortest Ba–Ba distance is 3.95 Å.", "Formation energy: −0.558 eV per atom, from bcc Ba (space group Im-3m) and H₂ molecules.", "Magnetism: no moments survive from a start with parallel spins.", "Band gap (PBEsol): 2.51 eV, indirect, from a point near k = (0.3, 0, 0) to a point near k = (0.42, 0.35, 0). The least direct gap is 3.14 eV, at a point near k = (0.42, 0.33, 0). Here k is in the reciprocal axes of the conventional cell."]}, "run_times": {"this_calculation": ["VASP, PBEsol single point, 2 runs (12 atoms): 33 s (24 k-points, spin-polarised, light settings) and 45 s (108 k-points) on 16 vCPUs.", "The learned potential PET-OMat, finite-difference Hessian to precondition DFT's relaxation (12 atoms): 11 s on 4 vCPUs (AMD EPYC).", "VASP, PBEsol relaxation (12 atoms, 24 k-points, 4 steps): 59 s on 16 vCPUs (Intel Xeon).", "VASP, PBEsol single point with band energies (12 atoms, 54 k-points, bands at 179 k-points): 81 s on 16 vCPUs (AMD EPYC).", "Together these used 59 vCPU-minutes."]}}